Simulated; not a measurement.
{"formula": "BaNp6F25", "space_group": "R-3m", "property": "Bader charges", "method": {"name": "r²SCAN+U (U = 1 eV on Np), with Bader's analysis of the density", "program": "our DFT code", "known_error": "In our tests on over 100 crystals, our DFT code's and VASP's mean charges of an element differed by 0.01 e in the median, and by about 0.3 e at most, in perchlorates, where our DFT code's match a calculation with all the electrons."}, "notes": ["A Bader charge is not an oxidation state: in a salt it's usually smaller, and in an alloy it also counts how the atoms share the space.", "Our own script averages the atoms' charges, and gives any maximum of the density on a bond between two like atoms of a non-metal or metalloid to those atoms.", "Electrons between the atoms, as in an electride, count as an atom's unless the density has a maximum there.", "The values leave out spin–orbit coupling.", "The remaining notes are on the crystal's structure and ground state.", "The ground state's moments on neptunium are the spins alone, without the orbital moments that spin–orbit coupling brings. The real moments on neptunium, and their order, may be quite different, or they may vanish.", "r²SCAN+U can choose the wrong magnetic order, or give one to a crystal that really has none."], "caution": "The crystal's structure or ground state is in some doubt; see the notes after the results.", "values": {"mean_charges_e": {"Ba": 1.83, "Np": 2.83, "F": -0.75}, "mean_basin_volumes_Å3": {"Ba": 27.1, "Np": 15.0, "F": 13.4}}, "structure": {"cell": {"a": 8.101, "c": 24.63}, "sites": [["Ba", "3a", 0, 0, 0], ["Np", "18h", 0.166, 0.834, 0.2417], ["F", "6c", 0, 0, 0.2109], ["F", "6c", 0, 0, 0.449], ["F", "9e", 0.5, 0, 0], ["F", "18g", 0.324, 0, 0.5], ["F", "18h", 0.1481, 0.8519, 0.73], ["F", "18h", 0.1513, 0.8487, 0.6031]], "relaxed_in": "r²SCAN+U (U = 1 eV on Np)", "starting_structure": "a guess, made by putting other elements into another crystal's structure, and relaxing or resizing it with learned potentials"}, "ground_state": {"method": "r²SCAN+U", "program": "our DFT code", "energy_above_hull_meV_per_atom": 0, "magnetic_order": "ferromagnetic", "kind_of_order_is_decided_in_this_method": false}, "notes_on_the_results": {"notes": ["The basins leave out 3% of the cell, where the density is under 0.001 electrons per bohr³.", "The remaining notes are on the crystal's structure and ground state.", "The magnetic order is undecided, since the lowest states are too close to rank with confidence.", "The ground state's Fermi level lies about 0.1 eV above a gap of about 1.6 eV, with 1 electron between them for every 32 atoms. A functional without exact exchange, or a high symmetry, can spread out a carrier that the real crystal traps.", "The crystal comes out as a metal with its U, which suits insulators: a U favours moments, and an order of charges or orbitals that would open a gap can be missed."]}, "run_times": {"this_property": ["Our DFT code, r²SCAN+U single point with Bader charges (32 atoms, 200 k-points, spin-polarised): 3.2 min on 16 vCPUs (Intel Xeon)."]}}